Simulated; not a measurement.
{"formula": "TiPdCu4", "space_group": "F-43m", "property": "electric field gradients and quadrupole couplings", "method": {"name": "r²SCAN", "program": "dft", "known_error": "In our tests on 74 crystals, 83 quadrupole couplings of various elements lay typically 10% from the measured ones, and within 25% four times in five, though small ones can be far off."}, "notes": ["The gradients are for atoms at rest. Vzz is the tensor's principal value of largest size. A coupling is the size of eQVzz/h, for the isotope's tabulated quadrupole moment Q (Stone, IAEA, INDC(NDS)-0833, 2021)."], "values": {"sites": {"Ti": {"Vzz_1e21_V_per_m2": 0.0}, "Pd": {"Vzz_1e21_V_per_m2": 0.0}, "Cu": {"Vzz_1e21_V_per_m2": -2.73, "asymmetry": 0.0, "Vzz_axis": "along ⟨111⟩", "isotope": "63Cu", "quadrupole_coupling_size_MHz": 14.5, "highest_NQR_line_MHz": 7.27}}}, "structure": {"cell": {"a": 6.734}, "sites": [["Ti", "4a", 0, 0, 0], ["Pd", "4c", 0.25, 0.25, 0.25], ["Cu", "16e", 0.6248, 0.6248, 0.6248]], "relaxed_in": "r²SCAN", "starting_structure": "a calculated one from the Alexandria database"}, "ground_state": {"method": "r²SCAN", "program": "dft", "energy_above_hull_meV_per_atom": 16, "magnetic_order": "none"}, "notes_on_the_results": {"notes": ["Among the atoms of Cu, Vzz lies along 4 different directions.", "By Löwdin's projections, Cu's d orbitals hold 9.75 electrons, and dxy + dx²−y² − (dxz + dyz)/2 − dz² is −0.01, with z along the axis of Vzz. These counts move charge from anions to cations, so they compare only between sites with like neighbours, and to about 0.03 electron. A positive imbalance makes Vzz more positive, but uneven p orbitals, which aren't counted, often outweigh it."]}, "run_times": {"this_property": ["r²SCAN single point with electric field gradients, 2 runs (6 atoms): 18 s (14×14×14 k-mesh) and 26 s (17×17×17 k-mesh) on 4 vCPUs (AMD EPYC).", "r²SCAN single point (6 atoms, 11×11×11 k-mesh): 15 s on 4 vCPUs (AMD EPYC).", "Together these used 3.9 vCPU-minutes."]}}